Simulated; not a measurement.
{"formula": "LiSn2SeS3", "space_group": "R-3m", "property": "plasma frequency and Fermi velocity", "method": {"name": "r²SCAN", "program": "The DFT code and BoltzTraP2 26.3.1", "known_error": "In our tests on 28 metals, its plasma frequencies missed the measured ones by 13% in the median and were mostly too high, most of all in the magnets Fe and FeSn, at 1.7 and 2.6 times the measured."}, "notes": ["BoltzTraP2 interpolated the bands from 85 irreducible k-points. The sums over the Fermi surface are at 300 K, without spin–orbit coupling. The plasma frequency is Drude's, unscreened. All electrons are taken to have one mean free path λ, which isn't calculated. Correlations that make electrons heavier are left out."], "values": {"plasma_frequency_eV": 2.5, "rms_fermi_velocity_1e5_m_per_s": 4.0, "resistivity_times_mean_free_path_1e-16_ohm_m2": 33.0, "lowest_plasma_frequency_eV": 2.42, "highest_plasma_frequency_eV": 2.67, "resistivity_times_mean_free_path_along_best_axis_1e-16_ohm_m2": 26.7, "resistivity_times_mean_free_path_along_worst_axis_1e-16_ohm_m2": 37.4}, "structure": {"cell": {"a": 7.66, "c": 19.32}, "sites": [["Li", "6c", 0, 0, 0.3918], ["Sn", "3a", 0, 0, 0], ["Sn", "9d", 0.5, 0, 0.5], ["Se", "6c", 0, 0, 0.2505], ["S", "18h", 0.1595, 0.8405, 0.0928]], "relaxed_in": "r²SCAN", "starting_structure": "a calculated one from the Alexandria database"}, "ground_state": {"method": "r²SCAN", "program": "dft", "energy_above_hull_meV_per_atom": 48, "magnetic_order": "none"}, "notes_on_the_results": {"notes": ["The plasma frequency is 2.42 eV in the ab plane and 2.67 along c, with a root mean square of 2.50. On their own k-mesh, these sums have 0.35 states per eV and atom at the Fermi level.", "The resistivity times λ is 37.4 × 10⁻¹⁶ Ω m² in the ab plane and 26.7 along c, with a harmonic mean of 33.0."]}, "run_times": {"this_property": ["r²SCAN single point with band energies, 3 runs (14 atoms, 5×5×5 k-mesh): from 8 s (bands at 32 k-points) to 28 s (bands at 320 k-points) on 16 vCPUs (Intel Xeon), summing to 49 s.", "BoltzTraP2, band interpolation and Boltzmann transport, 2 runs (14 atoms, 4 bands): 2 s (32 irreducible k-points) and 2 s (85 irreducible k-points) on 4 vCPUs (Intel Xeon).", "Together these used 13 vCPU-minutes."]}}